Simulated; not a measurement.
{"material": "La₂Sn₅ on InGaP₂(001)", "family": "metallic compounds on III–V and II–VI semiconductors", "design": {"semiconductor": "InGaP2", "face": "(001)", "contact": "La2Sn5"}, "name": "La₂Sn₅ on InGaP₂(001)", "semiconductor": "InGaP2", "semiconductor_face": "(001)", "contact": "La2Sn5", "contact_structure": "relaxed from COD 1563209", "contact_space_group": "Cmmm", "spin": "none, so any magnetic order is left out", "terminating_element": null, "segregated_element": null, "method": "Periodic cells of alternating semiconductor and contact, each with two interfaces and its own orientation of the contact, which takes the strain. The learned potential PET-MAD chose each cell's endings and arrangement. Our DFT code then relaxed all but the semiconductor's middle in r²SCAN (with that build's own PAW datasets, at 480 eV). That build's own runs of the bulk crystals set its energies and levels against tables of the crystals' lattices, energies of formation and HSE06 band edges. Those tables and the comparison with measurements were made beforehand, with older builds of our DFT code. The potential searched the cell twice, on slabs with 6 and with 12 Å of the contact, and the first structure was kept unless the second was over 0.02 J/m² lower by that potential. A barrier joins r²SCAN's Fermi level to the bulk's HSE06 band edges through the electrostatic potential in that middle, with spin–orbit coupling in the valence edge. It and the interface energy are means of the cell's two interfaces. The interface energy is against the bulk semiconductor and the strained contact, whose strain energy is the learned potential's, at the chemical potentials given, which are in the middle of any range that is left free, and against the pure element for any added atoms. That with no reservoir has each cell at the potentials that favour it least, of those that the two crystals allow with the difference between the two mixed elements held as given. A relaxation has settled once its forces are under 0.12 eV/Å and the next step promises under 0.03 eV, or once they are under 0.35 eV/Å and two steps have gained under 0.03 eV.", "check_against_measurements": {"summary": "This method failed its comparison with measurements on such contacts. Against 47 published barriers of cleanly laid contacts on III–V crystals, nearly all pure metals and two on an antimony-covered face, it was 0.30 eV off (root mean square), and 0.19 eV too low on average. The difference between two contacts on one crystal was 0.22 eV off, which is worse than the 0.17 eV of predicting none, though the difference between two semiconductors under one metal did beat that. These compounds, the ordered alloys and interface energies are unchecked. So these values are this method's, and aren't known to be a real contact's.", "properties": {}}, "notes": ["every interface is clean and at 0 K; the search lets the outer 3 to 4 Å of each crystal mix, which for a reactive metal can take up most or all of the contact, as that may be only 11 Å thick", "the search is short and can miss the lowest arrangement, and the barriers have no image lowering or band bending", "the k-mesh is shifted to leave out the zone's centre, so states at a band's very edge aren't sampled; a negative barrier means that the Fermi level lies in the band, and its size is rough", "VASP supplied the band edges' small steps from the k-mesh to the true extrema, and the spin–orbit shift", "the two mixed elements' chemical potentials differ as the energies of formation of InP and GaP do, or as nearly as the contact allows", "InGaP₂ is an ordered crystal, which stands for the alloy with equal parts"], "caution": "Some of these results are doubtful; see the notes after them.", "electron_barrier_eV": 0.18, "hole_barrier_eV": 1.55, "hse06_band_gap_eV": 1.73, "interface_energy_J_per_m2": -0.36, "interface_energy_with_no_reservoir_J_per_m2": 0.69, "values_are": "means over the cells", "cells_without_a_result": 0, "barrier_standard_error_eV": 0.14, "barrier_standard_error_is": "from the 0.14 eV by which such a contact's cells usually scatter", "chemical_potentials_against_the_elements_eV": {"In": -0.35, "Ga": -0.64, "P": -0.35, "La": -1.29, "Sn": -0.51}, "cells": [{"contact_face": "(010)", "contact_strains_percent": [-3.6, -5.1], "area_angstrom2": 80.1, "formula": "Ga20In20La26P45Sn48", "electron_barrier_eV": 0.18, "hole_barrier_eV": 1.55, "interface_energy_J_per_m2": -0.36, "k_mesh": [4, 4, 1], "largest_force_eV_per_angstrom": 0.087, "relaxation_settled": true, "thickest_mixed_layer_angstrom": 0.0, "contact_atoms": 74, "contact_atoms_over_3.6_angstrom_from_the_semiconductors": 64, "structure_from_the_learned_potential": {"lattice_angstrom": [[4.002, 8.004, 0.0], [-8.004, 4.002, 0.0], [-1.884, 4.964, 50.429]], "species": ["Sn", "Sn", "Sn", "Sn", "Sn", "Sn", "Sn", "Sn", "La", "La", "La", "La", "La", "P", "P", "P", "P", "P", "In", "In", "In", "In", "In", "P", "P", "P", "P", "P", "Ga", "Ga", "Ga", "Ga", "Ga", "P", "P", "P", "P", "P", "In", "In", "In", "In", "In", "P", "P", "P", "P", "P", "Ga", "Ga", "Ga", "Ga", "Ga", "P", "P", "P", "P", "P", "In", "In", "In", "In", "In", "P", "P", "P", "P", "P", "Ga", "Ga", "Ga", "Ga", "Ga", "P", "P", "P", "P", "P", "In", "In", "In", "In", "In", "P", "P", "P", "P", "P", "Ga", "Ga", "Ga", "Ga", "Ga", "P", "P", "P", "P", "P", "La", "La", "La", "La", "La", "Sn", "Sn", "Sn", "Sn", "Sn", "Sn", "Sn", "Sn", "La", "La", "La", "La", "Sn", "Sn", "Sn", "Sn", "Sn", "Sn", "Sn", "Sn", "Sn", "Sn", "Sn", "Sn", "La", "La", "La", "La", "Sn", "Sn", "Sn", "Sn", "Sn", "Sn", "Sn", "Sn", "La", "La", "La", "La", "Sn", "Sn", "Sn", "Sn", "Sn", "Sn", "Sn", "Sn", "Sn", "Sn", "Sn", "Sn", "La", "La", "La", "La"], "cartesian_positions_angstrom": [[-6.932, 5.926, -15.724], [-4.045, 7.205, -15.676], [-0.202, 4.81, -15.667], [2.686, 6.096, -15.637], [-3.16, 4.015, -15.513], [-2.097, 10.984, -15.476], [-2.085, 1.065, -15.48], [-1.082, 8.002, -15.456], [-0.016, 10.024, -12.852], [-3.914, 9.941, -12.78], [0.071, 6.122, -12.78], [-0.089, 2.05, -12.778], [-4.022, 5.92, -12.76], [-6.002, 8.005, -11.665], [-6.032, 4.024, -11.608], [2.041, 8.005, -11.601], [-1.986, 4.037, -11.597], [-1.999, 7.984, -11.581], [-6.016, 6.029, -9.883], [2.015, 5.996, -9.884], [-2.0, 10.016, -9.871], [-2.0, 2.019, -9.873], [-1.995, 6.011, -9.847], [-4.0, 2.009, -8.344], [0.017, 6.004, -8.34], [-4.013, 6.011, -8.344], [0.0, 2.015, -8.337], [-4.0, 10.004, -8.338], [-4.005, 4.011, -7.019], [-3.996, 8.007, -7.014], [0.002, 0.007, -7.023], [0.003, 4.01, -7.011], [0.009, 8.01, -7.021], [-6.004, 3.999, -5.732], [2.007, 4.001, -5.729], [2.007, 8.005, -5.732], [-2.003, 4.002, -5.733], [-1.991, 8.002, -5.733], [-2.001, 10.005, -4.164], [-6.003, 6.003, -4.164], [2.001, 6.003, -4.164], [-2.001, 2.001, -4.164], [-2.001, 6.003, -4.164], [0.0, 10.005, -2.616], [-4.002, 6.003, -2.616], [-4.002, 10.005, -2.616], [0.0, 2.001, -2.616], [0.0, 6.003, -2.616], [-4.002, 4.002, -1.308], [-4.002, 8.004, -1.308], [0.0, 0.0, -1.308], [0.0, 4.002, -1.308], [0.0, 8.004, -1.308], [-6.003, 4.002, -0.0], [2.001, 4.002, -0.0], [2.001, 8.004, -0.0], [-2.001, 4.002, -0.0], [-2.001, 8.004, -0.0], [-2.001, 10.005, 1.549], [-6.003, 6.003, 1.549], [2.001, 6.003, 1.549], [-2.001, 2.001, 1.549], [-2.001, 6.003, 1.549], [0.0, 10.005, 3.098], [-4.002, 6.003, 3.098], [-4.002, 10.005, 3.098], [0.0, 2.001, 3.098], [0.0, 6.003, 3.098], [-4.002, 4.002, 4.406], [-4.002, 8.004, 4.406], [0.0, 0.0, 4.406], [0.0, 4.002, 4.406], [0.0, 8.004, 4.406], [-6.004, 3.993, 5.725], [2.001, 3.998, 5.724], [2.002, 7.999, 5.726], [-1.999, 3.996, 5.725], [-2.0, 8.003, 5.726], [-1.999, 6.001, 7.249], [-6.011, 5.997, 7.248], [-2.013, 1.996, 7.256], [2.004, 5.999, 7.255], [-2.004, 10.001, 7.264], [-4.006, 5.99, 8.806], [-0.008, 1.981, 8.823], [0.002, 5.996, 8.824], [-4.007, 2.001, 8.838], [-4.007, 9.979, 8.834], [-0.002, 3.988, 10.084], [-3.999, 11.985, 10.097], [-0.007, 7.999, 10.099], [-4.007, 7.958, 10.104], [-4.002, 4.021, 10.106], [-6.016, 7.98, 11.55], [-1.992, 3.994, 11.55], [-2.005, 7.996, 11.564], [-6.003, 3.98, 11.564], [2.0, 7.991, 11.586], [-4.052, 9.934, 12.666], [0.055, 1.948, 12.68], [-0.059, 6.027, 12.679], [-3.953, 2.044, 12.673], [-4.004, 5.987, 12.903], [-3.223, 8.123, 15.431], [-1.854, 5.206, 15.439], [-6.143, 6.754, 15.445], [-4.778, 3.849, 15.435], [-3.896, 11.457, 15.535], [1.464, 5.88, 15.553], [-0.098, 8.509, 15.537], [-1.465, 2.082, 15.551], [0.0, 3.985, 18.018], [-3.994, 5.985, 18.037], [2.007, 7.988, 18.163], [-1.998, 9.987, 18.005], [-6.992, 4.994, 18.446], [-3.006, 2.987, 18.469], [-4.992, 8.98, 18.453], [-1.0, 6.981, 18.467], [-0.98, 1.996, 20.75], [-5.004, 3.983, 20.75], [1.0, 5.961, 20.75], [-2.992, 7.981, 20.751], [-5.992, 6.982, 20.752], [-1.996, 4.976, 20.764], [-3.975, 10.971, 20.752], [-0.011, 8.99, 20.761], [0.013, 3.977, 23.23], [-3.998, 5.982, 23.226], [2.012, 7.979, 23.207], [-1.995, 9.983, 23.228], [-6.997, 4.983, 24.214], [-2.991, 2.98, 24.194], [-4.997, 8.98, 24.214], [-0.992, 6.977, 24.195], [-5.995, 6.982, 26.106], [-1.994, 4.98, 26.081], [-3.997, 10.983, 26.08], [0.01, 8.981, 26.058], [-1.013, 1.971, 27.067], [-4.996, 3.96, 27.067], [1.003, 6.0, 27.069], [-2.977, 7.987, 27.069], [-7.02, 4.938, 29.49], [-3.016, 2.941, 29.589], [-4.969, 9.021, 29.484], [-0.97, 7.016, 29.59], [-0.024, 3.997, 29.481], [-3.962, 5.958, 29.482], [1.974, 8.01, 29.606], [-1.95, 9.964, 29.609], [-5.997, 6.983, 31.638], [-1.993, 4.99, 31.805], [-3.993, 10.996, 31.839], [0.008, 8.989, 32.305], [-0.958, 2.007, 32.228], [-5.005, 4.025, 32.231], [1.028, 5.946, 32.196], [-3.037, 7.975, 32.2]]}, "structure_relaxed_in_r2scan": {"lattice_angstrom": [[4.002, 8.004, 0.0], [-8.004, 4.002, 0.0], [-1.886, 4.971, 50.605]], "species": ["Sn", "Sn", "Sn", "Sn", "Sn", "Sn", "Sn", "Sn", "La", "La", "La", "La", "La", "P", "P", "P", "P", "P", "In", "In", "In", "In", "In", "P", "P", "P", "P", "P", "Ga", "Ga", "Ga", "Ga", "Ga", "P", "P", "P", "P", "P", "In", "In", "In", "In", "In", "P", "P", "P", "P", "P", "Ga", "Ga", "Ga", "Ga", "Ga", "P", "P", "P", "P", "P", "In", "In", "In", "In", "In", "P", "P", "P", "P", "P", "Ga", "Ga", "Ga", "Ga", "Ga", "P", "P", "P", "P", "P", "In", "In", "In", "In", "In", "P", "P", "P", "P", "P", "Ga", "Ga", "Ga", "Ga", "Ga", "P", "P", "P", "P", "P", "La", "La", "La", "La", "La", "Sn", "Sn", "Sn", "Sn", "Sn", "Sn", "Sn", "Sn", "La", "La", "La", "La", "Sn", "Sn", "Sn", "Sn", "Sn", "Sn", "Sn", "Sn", "Sn", "Sn", "Sn", "Sn", "La", "La", "La", "La", "Sn", "Sn", "Sn", "Sn", "Sn", "Sn", "Sn", "Sn", "La", "La", "La", "La", "Sn", "Sn", "Sn", "Sn", "Sn", "Sn", "Sn", "Sn", "Sn", "Sn", "Sn", "Sn", "La", "La", "La", "La"], "cartesian_positions_angstrom": [[-6.954, 5.904, -15.7], [-4.033, 7.181, -15.665], [-0.21, 4.828, -15.665], [2.698, 6.111, -15.618], [-3.185, 4.009, -15.556], [-2.094, 10.957, -15.528], [-2.097, 1.086, -15.542], [-1.056, 8.012, -15.512], [-0.014, 10.014, -12.883], [-3.909, 9.953, -12.795], [0.054, 6.105, -12.79], [-0.087, 2.05, -12.778], [-4.028, 5.923, -12.768], [-6.001, 8.002, -11.628], [-6.03, 4.014, -11.598], [2.036, 8.007, -11.595], [-2.0, 4.028, -11.574], [-1.992, 7.986, -11.559], [-6.01, 6.015, -9.886], [2.016, 5.997, -9.892], [-1.989, 10.009, -9.877], [-2.014, 2.008, -9.88], [-1.995, 6.005, -9.853], [-4.001, 2.005, -8.318], [0.018, 6.001, -8.325], [-4.01, 6.008, -8.324], [-0.004, 2.007, -8.331], [-3.997, 10.004, -8.329], [-4.004, 4.007, -7.016], [-3.999, 8.007, -7.018], [0.0, 0.002, -7.027], [0.003, 4.002, -7.018], [0.006, 8.003, -7.019], [-6.007, 4.003, -5.714], [2.003, 4.002, -5.712], [2.006, 8.005, -5.714], [-2.0, 4.004, -5.714], [-1.997, 8.004, -5.715], [-2.001, 10.005, -4.164], [-6.003, 6.003, -4.164], [2.001, 6.003, -4.164], [-2.001, 2.001, -4.164], [-2.001, 6.003, -4.164], [0.0, 10.005, -2.616], [-4.002, 6.003, -2.616], [-4.002, 10.005, -2.616], [0.0, 2.001, -2.616], [0.0, 6.003, -2.616], [-4.002, 4.002, -1.308], [-4.002, 8.004, -1.308], [0.0, 0.0, -1.308], [0.0, 4.002, -1.308], [0.0, 8.004, -1.308], [-6.003, 4.002, 0.0], [2.001, 4.002, 0.0], [2.001, 8.004, 0.0], [-2.001, 4.002, 0.0], [-2.001, 8.004, 0.0], [-2.001, 10.005, 1.549], [-6.003, 6.003, 1.549], [2.001, 6.003, 1.549], [-2.001, 2.001, 1.549], [-2.001, 6.003, 1.549], [0.0, 10.005, 3.098], [-4.002, 6.003, 3.098], [-4.002, 10.005, 3.098], [0.0, 2.001, 3.098], [0.0, 6.003, 3.098], [-4.002, 4.002, 4.406], [-4.002, 8.004, 4.406], [0.0, 0.0, 4.406], [0.0, 4.002, 4.406], [0.0, 8.004, 4.406], [-6.003, 3.996, 5.707], [2.001, 3.999, 5.705], [2.001, 8.001, 5.706], [-2.001, 3.999, 5.705], [-2.001, 8.004, 5.707], [-1.998, 6.0, 7.251], [-6.007, 5.998, 7.25], [-2.006, 1.998, 7.253], [2.005, 5.998, 7.254], [-2.002, 10.001, 7.262], [-4.002, 5.994, 8.789], [-0.003, 1.984, 8.789], [0.003, 6.004, 8.789], [-4.001, 2.001, 8.8], [-4.004, 9.988, 8.802], [-0.001, 3.993, 10.057], [-4.004, 11.988, 10.081], [0.002, 8.005, 10.08], [-4.001, 7.976, 10.086], [-4.005, 4.011, 10.087], [-6.026, 7.992, 11.489], [-1.98, 3.994, 11.489], [-1.995, 8.01, 11.517], [-6.01, 3.975, 11.518], [2.001, 7.995, 11.535], [-4.056, 9.916, 12.688], [0.08, 1.949, 12.693], [-0.082, 6.034, 12.695], [-3.951, 2.066, 12.69], [-4.002, 5.989, 12.88], [-3.169, 8.081, 15.405], [-1.903, 5.128, 15.39], [-6.091, 6.845, 15.39], [-4.821, 3.894, 15.412], [-3.937, 11.359, 15.523], [1.382, 5.916, 15.537], [-0.053, 8.617, 15.522], [-1.375, 2.054, 15.537], [0.006, 3.983, 17.995], [-3.995, 5.984, 17.982], [2.005, 7.986, 18.177], [-1.992, 9.984, 17.979], [-6.986, 4.984, 18.374], [-3.0, 2.994, 18.445], [-4.993, 8.974, 18.419], [-1.006, 6.981, 18.412], [-0.976, 2.002, 20.722], [-5.0, 3.989, 20.721], [0.997, 5.956, 20.724], [-2.999, 7.979, 20.722], [-5.992, 6.98, 20.712], [-2.0, 4.983, 20.724], [-3.97, 10.973, 20.711], [-0.018, 8.997, 20.724], [0.01, 3.979, 23.24], [-3.998, 5.983, 23.251], [2.008, 7.981, 23.213], [-1.994, 9.985, 23.237], [-6.992, 4.986, 24.243], [-2.988, 2.982, 24.224], [-5.001, 8.976, 24.237], [-0.996, 6.981, 24.23], [-5.996, 6.988, 26.109], [-1.992, 4.976, 26.093], [-4.002, 10.98, 26.075], [0.014, 8.985, 26.072], [-1.009, 1.968, 27.1], [-4.993, 3.959, 27.097], [1.005, 6.004, 27.109], [-2.973, 7.996, 27.103], [-7.023, 4.927, 29.574], [-3.024, 2.935, 29.682], [-4.966, 9.038, 29.582], [-0.964, 7.032, 29.68], [-0.038, 3.994, 29.557], [-3.953, 5.958, 29.554], [1.987, 8.014, 29.688], [-1.964, 9.969, 29.688], [-5.998, 6.971, 31.678], [-1.994, 4.982, 31.843], [-3.99, 10.992, 31.925], [0.01, 8.981, 32.621], [-0.995, 1.987, 32.342], [-4.986, 3.981, 32.337], [1.013, 5.971, 32.3], [-2.997, 7.983, 32.312]]}}], "notes_on_the_results": {"notes": ["in cell 1 the two interfaces together are rich in the semiconductor's anions, as the search could choose among a face's endings and add atoms; a real contact with fewer to draw on could have another barrier", "a negative interface energy may mean that the two crystals gain by reacting, or may come from where a free chemical potential was put in its range. The barrier is that of the arrangements found, and another search could give a different one", "the search could add or remove atoms at the chemical potentials given, as if from a reservoir, and the interface energy includes what that gained; had the two crystals been their only source, with pure elements left over or the alloy's proportions shifted, the same cells would give 0.69 J/m², or less if those elements reacted in turn", "along (001) this ordered alloy is a stack of pure planes, and the search tried only three of each face's four endings, so which parent compound's layer meets the contact, and a surplus of up to a plane, may come from that limit or from only a slight preference"]}, "run_times": ["structure search with the learned potential PET-MAD (131 atoms): 807 s on 16 vCPUs (AMD EPYC).", "structure search with the learned potential PET-MAD (159 atoms): 1,145 s on 16 vCPUs (AMD EPYC).", "r²SCAN relaxation of a contact's cell in our DFT code (159 atoms): 267 s on 32 vCPUs (Intel Xeon).", "r²SCAN single point of a contact's cell in our DFT code (159 atoms): 184 s on 32 vCPUs (AMD EPYC).", "r²SCAN single point of the bulk semiconductor in our DFT code (4 atoms): 4 s on 16 vCPUs (AMD EPYC).", "r²SCAN single points of the bulk references in our DFT code, 7 runs (1 to 14 atoms): 4 to 25 s each on 8 vCPUs (AMD EPYC, Intel Xeon)."]}